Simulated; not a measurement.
{"formula": "RbKCa2Sb2", "space_group": "P4mm", "property": "relaxed structure and formation energy", "method": {"name": "r²SCAN+rVV10", "program": "dft"}, "notes": ["A learned potential took the relaxation's first steps, and DFT finished it. No distortion of lower symmetry was looked for, except any that an order of spins or orbitals brings, so the crystal may be unstable against one.", "The values with spin–orbit coupling rest on a further run, with no atom moved. All the others leave it out.", "The hull is built from a list of measured and predicted phases of these elements, in the same method. Most of those were relaxed by a learned potential and then loosely by DFT, which in a few left the potential's cell as it was.", "A label such as Sb1 counts that element's sites, in the structure's order.", "The formation energy is relative to bcc Rb, bcc K, fcc Ca and rhombohedral Sb.", "Our list of phases has no other structure of this formula, so none was compared.", "The gap in r²SCAN+rVV10 is typically 20 to 30% too narrow, by our tests."], "values": {"formation_energy_eV_per_atom": -0.981, "energy_above_hull_meV_per_atom": 8, "cohesive_energy_eV_per_atom": 2.94, "band_gap_eV": 1.91, "gap_is_direct": false, "least_direct_gap_eV": 2.0, "density_g_per_cm3": 3.15, "volume_Å3_per_atom": 39.36, "magnetic_order": "none", "formation_energy_with_spin_orbit_eV_per_atom": -0.981, "band_gap_with_spin_orbit_eV": 1.87, "least_direct_gap_with_spin_orbit_eV": 1.94, "dimensions_of_bonding": 3, "is_polar": true, "nearest_neighbours_Å": {"Ca–Sb": 3.14, "K–Sb": 3.6, "Rb–Sb": 3.62}, "neighbours": {"Rb": "5 Sb (1 at 3.62 and 4 at 4.00 Å), 4 Ca at 4.04 Å and 4 K at 4.38 Å [1 more Sb at 4.71 Å]", "K": "5 Sb (1 at 3.60 and 4 at 4.01 Å), 4 Ca at 4.05 Å and 4 Rb at 4.38 Å [1 more Sb at 4.73 Å]", "Ca": "4 Sb (2 at 3.14 and 2 at 3.15 Å), 4 Ca at 3.77 Å, 2 Rb at 4.04 Å and 2 K at 4.05 Å", "Sb1": "4 Ca at 3.14 Å, 1 Rb at 3.62 Å and 4 K at 4.01 Å", "Sb2": "4 Ca at 3.15 Å, 1 K at 3.60 Å and 4 Rb at 4.00 Å"}, "lowest_mixture_of_other_formulas": [{"formula": "KCaSb", "space_group": "Pnma", "share_of_atoms": 0.5, "formation_energy_eV_per_atom": -0.986, "structure_is_from": "our own calculations"}, {"formula": "RbCaSb", "space_group": "P4/nmm", "share_of_atoms": 0.5, "formation_energy_eV_per_atom": -0.991, "structure_is_from": "the Materials Project"}], "energy_above_that_mixture_meV_per_atom": 8}, "structure": {"cell": {"a": 5.326, "c": 8.325}, "sites": [["Rb", "1a", 0, 0, 0], ["K", "1b", 0.5, 0.5, 0.2687], ["Ca", "2c", 0.5, 0, 0.6345], ["Sb", "1a", 0, 0, 0.4344], ["Sb", "1b", 0.5, 0.5, 0.8367]], "relaxed_in": "r²SCAN+rVV10", "before_relaxation": {"source": "a calculated one from the Open Quantum Materials Database", "space_group": "P4mm", "cell": {"a": 5.37, "c": 8.444}, "sites": [["Rb", "1a", 0, 0, 0], ["K", "1b", 0.5, 0.5, 0.27], ["Ca", "2c", 0.5, 0, 0.6342], ["Sb", "1a", 0, 0, 0.4346], ["Sb", "1b", 0.5, 0.5, 0.8354]]}}, "notes_on_the_results": {"notes": ["No moments survive from a start with parallel spins.", "The band gap is indirect, from a point near k = (0.26, 0.26, 0.5) to M. The least direct gap lies at M. Here k is in the reciprocal axes of the conventional cell."], "on_the_method": {"known_error": "On compounds with a large volume per atom in our tests, it missed measured formation enthalpies by 0.06 eV per atom and volumes by 1.7% on average. Its competing phases and elements may have used any of our builds. Put on one zero, their energies agreed within 0.13 meV per atom in nine of ten, but about one magnetic run in fifty ended in another state."}}, "run_times": {"relaxation_and_ground_state": ["The learned potential PET-MAD, first guess at the structure, which DFT may not use (6 atoms): 12 s on 4 vCPUs (AMD EPYC).", "r²SCAN+rVV10 single point, 2 runs (6 atoms, 36 k-points): 6 s and 9 s (spin-polarised) on 4 vCPUs (Intel Xeon).", "r²SCAN+rVV10 relaxation, 2 runs (6 atoms): 18 s (150 k-points, 2 steps) and 20 s (36 k-points, 6 steps) on 4 vCPUs (Intel Xeon).", "r²SCAN+rVV10 single point with band energies, 2 runs (6 atoms, 36 k-points): 8 s (bands at 10 k-points) and 24 s (bands at 47 k-points) on 4 vCPUs (Intel Xeon).", "r²SCAN+rVV10+SOC single point with band energies (6 atoms, 36 k-points, bands at 12 k-points): 12 s on 16 vCPUs (Intel Xeon).", "Together these used 9.7 vCPU-minutes."]}}